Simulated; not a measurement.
{"material": "A free film of monoclinic (P2₁/c) Hf0.5Zr0.5O2 with (001) faces, 6 layers of cations thick, in a 2×1 cell, at its crystal's own lattice, bare, doped with 1 × (2 Y for Hf and 1 O vacancy) in the cell", "series": ["A free film of Hf0.5Zr0.5O2, 6 layers of cations thick, with 4 in each, at its crystal's own lattice, doped with 1 × (2 Y for Hf and 1 O vacancy) in the cell. What changes is the phase and its face.", "A free film of a compound in the phase monoclinic (P2₁/c) with (001) faces, 6 layers of cations thick, in a 2×1 cell, at its crystal's own lattice, bare, doped with 1 × (2 Y for the host's cation and 1 O vacancy) in the cell. What changes is the compound.", "A free film of monoclinic (P2₁/c) Hf0.5Zr0.5O2 with (001) faces, 6 layers of cations thick, in a 2×1 cell, at its crystal's own lattice, bare, doped with 1 × (a dopant's neutral group) in the cell. What changes is the dopant."], "method": "Plane-wave PAW DFT in VASP 6.6.1, with static nuclei and a 600 eV cutoff, on a neutral periodic film of Zr12Hf10Y2O47 with 14 Å of vacuum and a dipole correction. It was cut from the crystal's r²SCAN+rVV10 structure (indexed on a cell of 5.109, 5.208 and 5.269 Å at 90.0°, 99.2° and 90.0°), with a face of 10.217 × 5.208 Å at 90.0°. Hf and Zr fill alternate planes, which cross the film. Energies are on a 1×2 k-mesh that is shifted off Γ. Levels are on a 1×2 one with Γ, which can miss a band's edge, and so are HSE06's energies, as differences from r²SCAN+rVV10's. One-shot HSE06 is HSE06's energy and levels on r²SCAN+rVV10's orbitals, without self-consistency. There is no vibrational energy, substrate or electrode. The cell has 24 cation sites, 4 in each layer, so the dopants aren't dilute. At each depth the learned potential PET-MAD, with an electrostatic term of ours, searched their sites and surroundings, from the undoped film's r²SCAN+rVV10 structure. The dopants stay in the named layers of cations, or for an anion beside them, and anything that only balances their charge may lie about a layer further. The middle is only 2 layers under a face's, so it isn't the bulk. It is both central layers, which dopants may share, so the sign of the vacuum's step there can depend on which the search took. A dopant may also take a Zr's place, and that Zr then takes a nearby Hf's in its layer. r²SCAN+rVV10 relaxed the lowest few, with every atom free and steps from PET-MAD, and the other functionals' values are single points on the lowest that keeps the phase, or failing that the lowest. For the solution energy the undoped film takes up 2 cations of bixbyite Y2O3 and gives off 2 cations of monoclinic HfO2. By our own mark, a doped film keeps its phase if the bonds of the half of its cations that lie furthest from the dopants are, as vectors, within 0.16 Å of the undoped film's on average.", "known_errors": ["r²SCAN+rVV10's segregation energies, against 4 estimated from annealed surfaces (Y in ZrO2 and Al2O3, Ca in MgO and Mg in Al2O3): 143% off on average (our mark is 50%), and 3 are too large in size; 4 of 4 have the right sign. This missed our marks. Their trends across dopants, and the solution energies, are unchecked.", "The crystals' ionisation energies in HSE06, one-shot or self-consistent, against 9 from photoemission on oxides and GaN: 7% off on average (our mark is 10%), and 3 are too large in size; the changes between them are 71% off (mark 50%), and 24 of 27 go the right way. This missed our marks.", "A search with twice the effort, from another seed, found a lower form, by over 0.05 eV a cell, in 3 of 35 of the dopants' depths that keep their phase. The largest gain was 1.05 eV a cell, or 70% of their mean solution energy.", "In PBEsol, Quantum ESPRESSO's energies for each area differ from VASP's by 1.1% on average, in 82 of our bare films.", "On average over the 306 of our bare Hf0.5Zr0.5O2 films that had both, one-shot HSE06 differs from self-consistent HSE06 by 0.2% in the energy for each area, +0.05 eV (+0.6%) in the ionisation energy and +0.13 eV (+2.4%) in the gap.", "A dopant's own empty level may be further off. One-shot gaps are wider than self-consistent ones by 10% in TiO2, 32% in CeO2, and within 5% of them in our other compounds that had both.", "A doped film often has several nearly tied forms, and which is lowest can change the vacuum's step by 1 eV, or as much as its whole size."], "doubts": ["Some of these results are doubtful; see the notes after them."], "thickness_at_the_crystal's_density_nm": 1.56, "segregation_energy_eV_per_Y": {"about": "The film's energy with the dopants there, over that with them in its middle.", "in the top layer": {"r²SCAN+rVV10": -0.779, "r²SCAN": -0.717, "PBEsol": -0.769, "LDA": -0.914, "one-shot HSE06": -0.714, "methods_agree_on_the_sign": "yes"}, "in the second layer": {"r²SCAN+rVV10": -0.675, "r²SCAN": -0.701, "PBEsol": -0.723, "LDA": -0.701, "one-shot HSE06": -0.801, "methods_agree_on_the_sign": "yes"}}, "about_the_edges": "Against the vacuum beside each face. The film's own edges are its last filled and first empty levels, wherever in the film they lie.", "the_undoped_film's_own_edges_eV": {"r²SCAN+rVV10": {"top": {"ionisation_energy": 7.33, "electron_affinity": 3.25}, "bottom": {"ionisation_energy": 7.81, "electron_affinity": 3.73}, "gap": 4.08}, "one-shot HSE06": {"top": {"ionisation_energy": 8.1, "electron_affinity": 2.8}, "bottom": {"ionisation_energy": 8.58, "electron_affinity": 3.28}, "gap": 5.3}}, "about_the_sites": "Coordinations are Hoppe's effective ones, with their weighted bond lengths, and charges are Bader's. A vacancy's place is the undoped film's O site that is left over when the others are paired with the doped film's anions. Those often move so that two or more sites share the vacancy, and another of them, a few Å away, could then as well have been given.", "with_the_dopants": {"in the top layer": {"search": "PET-MAD relaxed 805 starts, of which 0 left the phase, and r²SCAN+rVV10 relaxed 3. Of PET-MAD's starts, 9 came from the forms that like dopants or hosts take. The others ended +0.16 and +0.18 eV from this one.", "r²SCAN+rVV10_change_in_the_bonds_far_from_them_A": 0.03, "that_change_in_each_layer_from_the_top_A": [0.67, 0.17, 0.07, 0.03, 0.02, 0.02], "solution_energy_eV_per_Y": {"r²SCAN+rVV10": -0.226, "r²SCAN": -0.125, "PBEsol": -0.238, "LDA": -0.443, "one-shot HSE06": -0.089, "methods_agree_on_the_sign": "yes"}, "change_from_the_undoped_film_in_the_top's_vacuum_over_the_bottom's_eV": {"r²SCAN+rVV10": -0.7, "r²SCAN": -0.7, "PBEsol": -0.68, "LDA": -0.67}, "the_film's_own_edges_eV": {"r²SCAN+rVV10": {"top": {"ionisation_energy": 6.66, "electron_affinity": 2.59}, "bottom": {"ionisation_energy": 7.83, "electron_affinity": 3.76}, "gap": 4.07}, "one-shot HSE06": {"top": {"ionisation_energy": 7.43, "electron_affinity": 2.33}, "bottom": {"ionisation_energy": 8.6, "electron_affinity": 3.5}, "gap": 5.1}}, "r²SCAN+rVV10_sites": [{"what": "Y", "depth_under_the_top_layer_A": 0.02, "coordination": 4.5, "bond_A": 2.187, "bader_charge_e": 2.21}, {"what": "Y", "depth_under_the_top_layer_A": 0.37, "distances_to_those_before_A": [4.1], "coordination": 4.8, "bond_A": 2.235, "bader_charge_e": 2.19}, {"what": "O vacancy", "depth_under_the_top_layer_A": -1.17, "distances_to_those_before_A": [2.25, 3.04]}]}, "in the second layer": {"search": "PET-MAD relaxed 884 starts, of which 2 left the phase, and r²SCAN+rVV10 relaxed 5. Of PET-MAD's starts, 31 came from the forms that like dopants or hosts take. The others ended +1.24, +1.31, +1.31 and +1.36 eV from this one.", "r²SCAN+rVV10_change_in_the_bonds_far_from_them_A": 0.03, "that_change_in_each_layer_from_the_top_A": [0.92, 0.5, 0.11, 0.05, 0.02, 0.02], "solution_energy_eV_per_Y": {"r²SCAN+rVV10": -0.122, "r²SCAN": -0.108, "PBEsol": -0.192, "LDA": -0.23, "one-shot HSE06": -0.176, "methods_agree_on_the_sign": "yes"}, "change_from_the_undoped_film_in_the_top's_vacuum_over_the_bottom's_eV": {"r²SCAN+rVV10": -0.01, "r²SCAN": 0.0, "PBEsol": 0.0, "LDA": 0.0}, "the_film's_own_edges_eV": {"r²SCAN+rVV10": {"top": {"ionisation_energy": 7.64, "electron_affinity": 3.31}, "bottom": {"ionisation_energy": 8.12, "electron_affinity": 3.8}, "gap": 4.33}, "one-shot HSE06": {"top": {"ionisation_energy": 8.39, "electron_affinity": 2.87}, "bottom": {"ionisation_energy": 8.87, "electron_affinity": 3.35}, "gap": 5.52}}, "r²SCAN+rVV10_sites": [{"what": "Y", "depth_under_the_top_layer_A": 2.33, "coordination": 6.3, "bond_A": 2.306, "bader_charge_e": 2.29}, {"what": "Y", "depth_under_the_top_layer_A": 2.43, "distances_to_those_before_A": [4.8], "coordination": 5.6, "bond_A": 2.263, "bader_charge_e": 2.23}, {"what": "O vacancy", "depth_under_the_top_layer_A": -0.97, "distances_to_those_before_A": [4.76, 3.8]}]}, "in the middle": {"search": "PET-MAD relaxed 827 starts, of which 301 left the phase, and r²SCAN+rVV10 relaxed 3. Of PET-MAD's starts, 31 came from the forms that like dopants or hosts take. The others ended +0.00 and +0.08 eV from this one.", "r²SCAN+rVV10_change_in_the_bonds_far_from_them_A": 0.11, "that_change_in_each_layer_from_the_top_A": [0.04, 0.08, 0.25, 0.46, 0.3, 0.23], "solution_energy_eV_per_Y": {"r²SCAN+rVV10": 0.553, "r²SCAN": 0.592, "PBEsol": 0.531, "LDA": 0.471, "one-shot HSE06": 0.625, "methods_agree_on_the_sign": "yes"}, "change_from_the_undoped_film_in_the_top's_vacuum_over_the_bottom's_eV": {"PBEsol": -0.12, "LDA": -0.11}, "the_film's_own_edges_eV": {"r²SCAN+rVV10": {"top": {"ionisation_energy": 7.34, "electron_affinity": 3.35}, "bottom": {"ionisation_energy": 7.96, "electron_affinity": 3.97}, "gap": 3.98}, "one-shot HSE06": {"top": {"ionisation_energy": 8.11, "electron_affinity": 2.91}, "bottom": {"ionisation_energy": 8.73, "electron_affinity": 3.53}, "gap": 5.2}}, "r²SCAN+rVV10_sites": [{"what": "Y", "depth_under_the_top_layer_A": 7.98, "coordination": 6.7, "bond_A": 2.275, "bader_charge_e": 2.24}, {"what": "Y", "depth_under_the_top_layer_A": 7.81, "distances_to_those_before_A": [5.07], "coordination": 6.9, "bond_A": 2.285, "bader_charge_e": 2.25}, {"what": "O vacancy", "depth_under_the_top_layer_A": 7.29, "distances_to_those_before_A": [2.03, 3.78]}]}}, "r²SCAN+rVV10_structure_with_the_dopants_in_the_top_layer": {"cell_A": [[10.217, 0.0, 0.0], [0.0, 5.208, 0.0], [0.0, 0.0, 29.4]], "fractional_positions": {"O": "0.7134 0.6750 0.7620; 0.9410 0.1793 0.7519; 0.5786 0.1302 0.7422; 0.4183 0.6162 0.7156; 0.9185 0.7233 0.6986; 0.2334 0.2544 0.6829; 0.7430 0.2624 0.6775; 0.1995 0.7698 0.6735; 0.6825 0.7700 0.6705; 0.4982 0.2985 0.6560; 0.9986 0.3097 0.6516; 0.4541 0.8421 0.6237; 0.9672 0.8167 0.6103; 0.2735 0.2564 0.5937; 0.7779 0.2708 0.5894; 0.2326 0.7428 0.5841; 0.7300 0.7591 0.5825; 0.5451 0.1922 0.5645; 0.0483 0.1889 0.5629; 0.5033 0.6872 0.5267; 0.0068 0.6891 0.5221; 0.3179 0.2464 0.5047; 0.8183 0.2500 0.5017; 0.2734 0.7607 0.4953; 0.7741 0.7601 0.4927; 0.5865 0.3128 0.4755; 0.0882 0.3124 0.4746; 0.5557 0.8069 0.4332; 0.0518 0.8081 0.4310; 0.3595 0.2565 0.4158; 0.8589 0.2611 0.4140; 0.3168 0.7457 0.4072; 0.8178 0.7565 0.4022; 0.1240 0.2063 0.3868; 0.6227 0.2275 0.3860; 0.1233 0.7397 0.3366; 0.6195 0.7810 0.3343; 0.8924 0.2623 0.3288; 0.3767 0.1855 0.3277; 0.3797 0.6954 0.3228; 0.8754 0.7675 0.3117; 0.1633 0.2924 0.2947; 0.6564 0.3386 0.2931; 0.1056 0.7931 0.2464; 0.3934 0.8495 0.2420; 0.6731 0.8359 0.2407; 0.9035 0.2885 0.2380", "Zr": "0.7928 0.9760 0.7295; 0.6047 0.4867 0.7185; 0.3337 0.5354 0.6419; 0.8433 0.5574 0.6387; 0.3827 0.9650 0.5527; 0.8881 0.9650 0.5490; 0.4269 0.5469 0.4624; 0.9285 0.5435 0.4597; 0.4704 0.9590 0.3727; 0.9744 0.9640 0.3697; 0.0118 0.5195 0.2769; 0.5365 0.6546 0.2730", "Y": "0.0640 0.4506 0.7168; 0.3986 0.0197 0.7046", "Hf": "0.1238 0.0411 0.6278; 0.6321 0.0586 0.6248; 0.1660 0.4609 0.5368; 0.6685 0.4638 0.5359; 0.2089 0.0431 0.4477; 0.7108 0.0545 0.4464; 0.2562 0.4478 0.3584; 0.7440 0.4819 0.3564; 0.2505 0.9375 0.2841; 0.7883 0.0732 0.2737"}}, "notes_on_the_results": {"doubts": ["With the host's own atoms put back, the film with the dopants in the second layer relaxes in PET-MAD to 0.72 eV over the undoped film, so its values probably include a lasting rearrangement of the host.", "With the dopants in the second layer, the O vacancy has ended at or partly at the top face, so the values there include its own segregation."]}, "run_times": ["a crystal's r²SCAN+rVV10 relaxation in VASP, with steps from PET-MAD, 7 runs (12 to 24 atoms): 246 to 776 s each on 16 vCPUs (AMD EPYC, Intel Xeon).", "a search of the faces with the learned potential PET-MAD, 4 runs (36 to 72 atoms): 219 to 600 s each on 16 vCPUs (AMD EPYC, Intel Xeon).", "a film's r²SCAN+rVV10 relaxation in VASP, with steps from PET-MAD, 15 runs (36 to 72 atoms): 715 to 1,632 s each on 16 vCPUs (AMD EPYC, Intel Xeon).", "a search of the dopants' sites with the learned potential PET-MAD, 12 runs (71 atoms): 223 to 592 s each on 32 vCPUs (AMD EPYC, Intel Xeon).", "a search of the dopants' sites with the learned potential PET-MAD, 14 runs (71 atoms): 19 to 138 s each on 8 vCPUs (AMD EPYC, Intel Xeon).", "a film's single points in VASP, in r²SCAN+rVV10, r²SCAN, PBEsol and the LDA, with Bader's charges by critic2, 4 runs (71 to 72 atoms): 1,409 to 3,319 s each on 16 vCPUs (AMD EPYC, Intel Xeon).", "a film's one-shot HSE06 single point in VASP, after one in r²SCAN+rVV10, 4 runs (71 to 72 atoms): 1,027 to 1,335 s each on 16 vCPUs (AMD EPYC, Intel Xeon).", "a crystal's single points in VASP, in r²SCAN+rVV10, r²SCAN, PBEsol and the LDA, with Bader's charges by critic2 (24 atoms): 379 s on 8 vCPUs (AMD EPYC).", "a crystal's one-shot HSE06 single point in VASP, after one in r²SCAN+rVV10, 2 runs (24 to 40 atoms): 148 to 751 s each on 16 vCPUs (AMD EPYC).", "a crystal's r²SCAN+rVV10 relaxation in VASP, with steps from PET-MAD (40 atoms): 1,171 s on 32 vCPUs (AMD EPYC).", "a crystal's single points in VASP, in r²SCAN+rVV10, r²SCAN, PBEsol and the LDA, with Bader's charges by critic2 (40 atoms): 1,337 s on 32 vCPUs (AMD EPYC).", "a crystal's single points in VASP, in r²SCAN+rVV10, r²SCAN, PBEsol and the LDA, with Bader's charges by critic2 (12 atoms): 176 s on 16 vCPUs (AMD EPYC).", "a crystal's one-shot HSE06 single point in VASP, after one in r²SCAN+rVV10 (12 atoms): 135 s on 8 vCPUs (AMD EPYC)."]}